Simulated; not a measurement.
{"formula": "MnPO4", "space_group": "C2/c", "property": "relaxed structure and formation energy", "method": {"name": "r²SCAN+U (U = 1.7 eV on Mn)", "program": "dft", "known_error": "On oxides and halides with a U in our tests, it missed measured formation enthalpies by 0.03 eV per atom and volumes by 1% on average. Its competing phases and elements may have used any of our builds. Put on one zero, their energies agreed within 0.13 meV per atom in nine of ten, but about one magnetic run in fifty ended in another state."}, "notes": ["A learned potential took the relaxation's first steps, and DFT finished it. No distortion of lower symmetry was looked for, except any that an order of spins or orbitals brings, so the crystal may be unstable against one.", "The hull is built from a list of measured and predicted phases of these elements, in the same method. Most of those were relaxed by a learned potential and then loosely by DFT, which in a few left the potential's cell as it was.", "The energies of the metals with a U, and of O₂, F₂ and Cl₂, each have a shift that is fitted to measured formation enthalpies.", "A label such as O1 counts that element's sites, in the structure's order.", "The formation energy is relative to Mn's fitted energy, black P (measured enthalpies usually start from red P or else from white P, which lies higher) and O₂'s fitted energy.", "In our tests on oxides, the gap in r²SCAN with a U missed measured ones by 0.5 eV on average, and was about as often too wide as too narrow.", "r²SCAN+U can choose the wrong magnetic order, or give one to a crystal that really has none."], "caution": "Some of these results are doubtful; see the notes after them.", "values": {"formation_energy_eV_per_atom": -2.337, "energy_above_hull_meV_per_atom": 0, "band_gap_eV": 1.29, "gap_is_direct": false, "least_direct_gap_eV": 1.39, "density_g_per_cm3": 3.76, "volume_Å3_per_atom": 11.02, "magnetic_order": "ferromagnetic", "kind_of_order_is_decided_in_this_method": true, "net_moment_μB_per_formula_unit": 4.0, "dimensions_of_bonding": 3, "is_polar": false, "nearest_neighbours_Å": {"P–O": 1.52, "Mn–O": 1.88}, "neighbours": {"Mn": "6 O (2 at 1.88, 2 at 1.96 and 2 at 2.34 Å) [MnO₆ octahedron, uneven bonds, angles 80 to 100°]", "P": "4 O (2 at 1.52 and 2 at 1.56 Å)", "O1": "1 P at 1.52 Å and 1 Mn at 1.88 Å (P–O–Mn 134°)", "O2": "1 P at 1.56 Å and 2 Mn at 1.96 and 2.34 Å"}, "shortest_distances_of_other_pairs_Å": {"Mn–Mn": 3.26}, "lowest_mixture_of_other_formulas": [{"formula": "Mn7(P2O7)4", "space_group": "C222_1", "share_of_atoms": 0.597, "formation_energy_eV_per_atom": -2.424, "structure_is_from": "the Materials Project"}, {"formula": "MnP2O7", "space_group": "P-1", "share_of_atoms": 0.278, "formation_energy_eV_per_atom": -2.249, "structure_is_from": "the Materials Project"}, {"formula": "MnO2", "space_group": "P4_2/mnm", "share_of_atoms": 0.125, "formation_energy_eV_per_atom": -1.836, "structure_is_from": "the Materials Project"}], "energy_above_that_mixture_meV_per_atom": -35}, "measured": ["Measured on MnPO4 (purpurite, Pnma): density 3.4 g/cm³."], "structure": {"cell": {"a": 5.284, "b": 7.711, "c": 6.525, "beta": 95.71}, "sites": [["Mn", "4a", 0, 0, 0], ["P", "4e", 0, 0.3463, 0.25], ["O", "8f", 0.0032, 0.2389, 0.0546], ["O", "8f", 0.2401, 0.4643, 0.2676]], "relaxed_in": "r²SCAN+U (U = 1.7 eV on Mn)", "before_relaxation": {"source": "a calculated one from the Alexandria database", "space_group": "C2/c", "cell": {"a": 5.33, "b": 7.851, "c": 6.675, "beta": 95.88}, "sites": [["Mn", "4a", 0, 0, 0], ["P", "4e", 0, 0.3442, 0.25], ["O", "8f", 0.0037, 0.2382, 0.0573], ["O", "8f", 0.2399, 0.4615, 0.2677]]}}, "notes_on_the_results": {"notes": ["Through its 6 O, Mn shares edges with 2 Mn, and corners with 6 P. Through its 4 O, P shares corners with 6 Mn.", "Another structure of this formula, one built by analogy with a form of MnAsO₄, in space group P2_1/c, lies 3 meV per atom below the crystal, which counts as a tie, and its volume is about 2% larger.", "The gap depends on the magnetic order: on the k-points of the final runs in r²SCAN+U, an order with opposed spins at +5.0 meV per Mn has a gap about 0.4 eV wider than the given order's.", "Occupations of the d shells' natural orbitals, out of 1 for each spin, with U = 1.7 eV on Mn: Mn, majority 1.00 × 2, 0.99, 0.98, 0.43 and minority 0.24, 0.11, 0.09, 0.07, 0.04.", "The electrons with a U may settle in several states, and this is the lowest that a search found in this cell.", "The band gap is indirect, from a point near k = (0, 1, 0.27) to a point near k = (0.16, 0, −0.15). Both edges of the gap belong to the majority spin. The least direct gap within one spin lies at Γ. Here k is in the reciprocal axes of the conventional cell."]}, "run_times": {"relaxation_and_ground_state": ["The learned potential PET-OMat, first guess at the structure, which DFT may not use (12 atoms): 10 s on 4 vCPUs (AMD EPYC).", "r²SCAN+U single point, 14 runs (spin-polarised): from 8 s (12 atoms, 75 k-points, light settings) to 18 s (24 atoms, 36 k-points, light settings) on 4 vCPUs (AMD EPYC), summing to 2.8 min.", "r²SCAN+U single point, 11 runs (spin-polarised): from 7 s (24 atoms, 40 k-points, light settings) to 61 s (48 atoms, 96 k-points) on 16 vCPUs (AMD EPYC), summing to 3.6 min.", "r²SCAN+U search for the lowest filling of the orbitals, 2 runs (12 atoms, 18 k-points, spin-polarised, light settings): 6 to 7 s each on 4 vCPUs (AMD EPYC).", "r²SCAN+U relaxation, 3 runs (spin-polarised): from 12 s (12 atoms, 75 k-points, 7 steps) to 56 s (24 atoms, 192 k-points, 5 steps) on 16 vCPUs (AMD EPYC), summing to 1.7 min.", "r²SCAN+U single point with band energies, 2 runs (12 atoms, 384 k-points, spin-polarised): 14 s (bands at 34 k-points) and 20 s (bands at 146 k-points) on 16 vCPUs (AMD EPYC).", "Together these used 1.8 vCPU-hours."]}}